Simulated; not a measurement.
{"formula": "NbPd4Ge", "space_group": "C2/c", "property": "plasma frequency and Fermi velocity", "method": {"name": "r²SCAN", "program": "The DFT code and BoltzTraP2 26.3.1", "known_error": "In our tests on 28 metals, its plasma frequencies missed the measured ones by 13% in the median and were mostly too high, most of all in the magnets Fe and FeSn, at 1.7 and 2.6 times the measured."}, "notes": ["BoltzTraP2 interpolated the bands from 2472 irreducible k-points. The sums over the Fermi surface are at 300 K, without spin–orbit coupling. The plasma frequency is Drude's, unscreened. All electrons are taken to have one mean free path λ, which isn't calculated. Correlations that make electrons heavier are left out."], "structure": {"cell": {"a": 5.536, "b": 8.556, "c": 7.707, "beta": 92.12}, "sites": [["Nb", "4e", 0, 0.1315, 0.25], ["Pd", "8f", 0.1426, 0.14, 0.5997], ["Pd", "8f", 0.1487, 0.3843, 0.0688], ["Ge", "4e", 0, 0.6137, 0.25]], "relaxed_in": "r²SCAN", "starting_structure": "a calculated one from the Alexandria database"}, "values": {"plasma_frequency_eV": 2.88, "rms_fermi_velocity_1e5_m_per_s": 2.98, "resistivity_times_mean_free_path_1e-16_ohm_m2": 19.4, "lowest_plasma_frequency_eV": 2.29, "highest_plasma_frequency_eV": 3.28, "resistivity_times_mean_free_path_along_best_axis_1e-16_ohm_m2": 14.9, "resistivity_times_mean_free_path_along_worst_axis_1e-16_ohm_m2": 29.3}, "ground_state": {"method": "r²SCAN", "program": "dft", "energy_above_hull_meV_per_atom": 93, "magnetic_order": "none"}, "notes_on_the_results": {"notes": ["The plasma frequency is 3.28 eV at 10° from [101], 2.99 at 9° from [10−1] and 2.29 along b, with a root mean square of 2.88. On their own k-mesh, these sums have 0.54 states per eV and atom at the Fermi level.", "The resistivity times λ is 14.9 × 10⁻¹⁶ Ω m² at 9° from [101], 18.6 at 10° from [10−1] and 29.3 along b, with a harmonic mean of 19.4."]}, "run_times": {"this_property": ["r²SCAN single point with band energies, 9 runs (12 atoms, 252 k-points): from 13 s (bands at 320 k-points) to 1.7 min (bands at 824 k-points) on 16 vCPUs, summing to 6.5 min.", "BoltzTraP2, band interpolation and Boltzmann transport, 4 runs (12 atoms, 6 bands): from 4 s (115 irreducible k-points) to 32 s (2,472 irreducible k-points) on 4 vCPUs (AMD EPYC), summing to 46 s.", "Together these used 1.8 vCPU-hours."]}}